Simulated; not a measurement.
{"formula": "PbBi2MgO6", "space_group": "R3", "property": "electric field gradients and quadrupole couplings", "method": {"name": "r²SCAN", "program": "dft", "known_error": "In our tests on 74 crystals, 83 quadrupole couplings of various elements lay typically 10% from the measured ones, and within 25% four times in five, though small ones can be far off."}, "notes": ["The gradients are for atoms at rest. Vzz is the tensor's principal value of largest size. A coupling is the size of eQVzz/h, for the isotope's tabulated quadrupole moment Q (Stone, IAEA, INDC(NDS)-0833, 2021, and for Bi arXiv:2503.19488). A site's number counts its element's sites in the structure's order. The gradients are calculated with harder PAW data than usual, which can change the gradients at elements other than Bi by about a tenth.", "Spin–orbit coupling is left out, which can move the gradients at and beside Pb and Bi. In our tests it moved some heavy elements' by next to nothing, and Bi's in Bi₂Se₃ by over half.", "The remaining notes are on the crystal's structure and ground state.", "The gap in r²SCAN is typically 20 to 30% too narrow, by our tests."], "caution": "Some of these results are doubtful; see the notes after them.", "structure": {"cell": {"a": 5.811, "c": 14.484}, "sites": [["Pb", "3a", 0, 0, 0], ["Bi", "3a", 0, 0, 0.2159], ["Bi", "3a", 0, 0, 0.7186], ["Mg", "3a", 0, 0, 0.5006], ["O", "9b", 0.0273, 0.6016, 0.7743], ["O", "9b", 0.0371, 0.4333, 0.2715]], "relaxed_in": "r²SCAN", "starting_structure": "a calculated one from the Alexandria database"}, "values": {"sites": {"Pb": {"Vzz_1e21_V_per_m2": 12.1, "asymmetry": 0.0}, "Bi1": {"Vzz_1e21_V_per_m2": -40.6, "asymmetry": 0.0, "Vzz_axis": "along c", "isotope": "209Bi", "quadrupole_coupling_size_MHz": 414, "highest_NQR_line_MHz": 69.0}, "Bi2": {"Vzz_1e21_V_per_m2": -29.6, "asymmetry": 0.0, "Vzz_axis": "along c", "isotope": "209Bi", "quadrupole_coupling_size_MHz": 302, "highest_NQR_line_MHz": 50.4}, "Mg": {"Vzz_1e21_V_per_m2": 0.76, "asymmetry": 0.0, "isotope": "25Mg", "quadrupole_coupling_size_MHz": 3.67, "highest_NQR_line_MHz": 1.1}, "O1": {"Vzz_1e21_V_per_m2": -4.5, "asymmetry": 0.47, "isotope": "17O", "quadrupole_coupling_size_MHz": 2.78, "highest_NQR_line_MHz": 0.803}, "O2": {"Vzz_1e21_V_per_m2": 6.66, "asymmetry": 0.97, "isotope": "17O", "quadrupole_coupling_size_MHz": 4.12, "highest_NQR_line_MHz": 1.1}}}, "ground_state": {"method": "r²SCAN", "program": "dft", "energy_above_hull_meV_per_atom": 32, "magnetic_order": "none"}, "notes_on_the_results": {"notes": ["By Löwdin's projections, Bi1's p orbital along the axis of Vzz holds 0.62 electrons, and the two across it 0.53 each on average; Bi2's p orbital along the axis of Vzz holds 0.61 electrons, and the two across it 0.53 each on average. These counts move charge from anions to cations, so they compare only between sites with like neighbours, and to about 0.03 electron. In our tests an imbalance of under 0.2 electron followed the gradient poorly.", "Where the asymmetry is near 1, Vzz's sign and axis say little."]}, "run_times": {"this_property": ["r²SCAN single point with electric field gradients (10 atoms, 320 k-points, 800 eV cutoff): 58 s on 4 vCPUs (Intel Xeon).", "r²SCAN single point (10 atoms, 320 k-points): 38 s on 4 vCPUs (Intel Xeon).", "Together these used 6.4 vCPU-minutes."]}}